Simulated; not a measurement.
{"formula": "Ca2Pt3GaGe4", "space_group": "P-4m2", "property": "plasma frequency and Fermi velocity", "method": {"name": "r²SCAN", "program": "The DFT code and BoltzTraP2 26.3.1", "known_error": "In our tests on 28 metals, its plasma frequencies missed the measured ones by 13% in the median and were mostly too high, most of all in the magnets Fe and FeSn, at 1.7 and 2.6 times the measured."}, "notes": ["BoltzTraP2 interpolated the bands from 702 irreducible k-points. The sums over the Fermi surface are at 300 K, without spin–orbit coupling. The plasma frequency is Drude's, unscreened. All electrons are taken to have one mean free path λ, which isn't calculated. Correlations that make electrons heavier are left out."], "values": {"plasma_frequency_eV": 5.11, "rms_fermi_velocity_1e5_m_per_s": 7.14, "resistivity_times_mean_free_path_1e-16_ohm_m2": 14.0, "lowest_plasma_frequency_eV": 3.9, "highest_plasma_frequency_eV": 5.62, "resistivity_times_mean_free_path_along_best_axis_1e-16_ohm_m2": 11.8, "resistivity_times_mean_free_path_along_worst_axis_1e-16_ohm_m2": 22.0}, "structure": {"cell": {"a": 4.242, "c": 10.515}, "sites": [["Ca", "2g", 0, 0.5, 0.2509], ["Pt", "1a", 0, 0, 0], ["Pt", "2g", 0, 0.5, 0.6257], ["Ga", "1b", 0.5, 0.5, 0], ["Ge", "1c", 0.5, 0.5, 0.5], ["Ge", "1d", 0, 0, 0.5], ["Ge", "2g", 0, 0.5, 0.859]], "relaxed_in": "r²SCAN", "starting_structure": "a calculated one from the Alexandria database"}, "ground_state": {"method": "r²SCAN", "program": "dft", "energy_above_hull_meV_per_atom": 46, "magnetic_order": "none"}, "notes_on_the_results": {"notes": ["The plasma frequency is 5.62 eV in the ab plane and 3.90 along c, with a root mean square of 5.11. On their own k-mesh, these sums have 0.37 states per eV and atom at the Fermi level.", "The resistivity times λ is 11.8 × 10⁻¹⁶ Ω m² in the ab plane and 22.0 along c, with a harmonic mean of 14.0."]}, "run_times": {"this_property": ["r²SCAN single point with band energies (10 atoms, 256 k-points, bands at 50 k-points): 29 s on 4 vCPUs (AMD EPYC).", "r²SCAN single point with band energies, 6 runs (10 atoms, 256 k-points): from 15 s (bands at 126 k-points) to 29 s (bands at 702 k-points) on 16 vCPUs (AMD EPYC), summing to 2.2 min.", "BoltzTraP2, band interpolation and Boltzmann transport, 4 runs (10 atoms, 6 bands): from 5 s (50 irreducible k-points) to 9 s (702 irreducible k-points) on 4 vCPUs (AMD EPYC), summing to 27 s.", "Together these used 38 vCPU-minutes."]}}